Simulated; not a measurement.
{"formula": "K5AgO2S", "space_group": "P4/mmm", "property": "point defect", "of": {"defect": "S vacancy"}, "method": {"name": "HSE06 supercell at one k-point, with the atoms held where r²SCAN+rVV10 left them after a search in PBEsol, and corrected for its size", "program": "VASP 6.6.1, with our DFT code for the band gap and the permittivities, and pydefect 0.10.1 for the correction", "known_error": "Seven anion vacancies' levels were 0.5 eV from measured ones on average."}, "notes": ["Charges from +2 to 0 were calculated, in a supercell of 54 atoms whose images lie 11.6 Å apart. There, at one mean-value k-point, away from Γ, VASP relaxed six defect structures with PBEsol, and then, with r²SCAN+rVV10, the best at each charge that the defect held. A relaxation stops, often at its first step in the second functional, once it is predicted to gain under 4 meV more in the first or 8 meV in the second, and that gain is counted. One that runs out of steps may have up to 50 meV left. The size correction (after Kumagai and Oba) uses a static permittivity of 7.2 to 8.4 by axis.", "The remaining notes are on the crystal's structure and ground state.", "r²SCAN+rVV10 puts Cu's and Ag's filled d levels too high, so such a compound's gap is typically 0.6 to 1.1 eV too narrow, and can close."], "caution": "Some of these results are doubtful; see the notes after them.", "structure": {"cell": {"a": 5.166, "c": 9.114}, "sites": [["K", "1a", 0, 0, 0], ["K", "4i", 0, 0.5, 0.2394], ["Ag", "1b", 0, 0, 0.5], ["O", "2g", 0, 0, 0.2803], ["S", "1c", 0.5, 0.5, 0]], "relaxed_in": "r²SCAN+rVV10", "starting_structure": "a calculated one from the Open Quantum Materials Database"}, "values": {"host_band_gap_eV": 2.93, "stable_charges": [2, 1, 0], "further_charges_may_be_stable": true, "transition_levels": [{"charges": "+2/+1", "above_valence_band_eV": 1.34, "below_conduction_band_eV": 1.6}, {"charges": "+1/0", "above_valence_band_eV": 2.21, "below_conduction_band_eV": 0.73}]}, "ground_state": {"method": "r²SCAN+rVV10", "program": "our DFT code", "energy_above_hull_meV_per_atom": 33, "magnetic_order": "none"}, "notes_on_the_results": {"notes": ["VASP then ran HSE06 on three of the defect's structures and on the perfect cell, with the atoms held. Those are the states that were stable in r²SCAN or might become so, and the hybrid hasn't tested any other charge. The valence-band top is the perfect cell's highest level, moved by r²SCAN's step from its k-point to the true top, and the gap of 2.9 eV is HSE06's by our DFT code.", "As the Fermi level rises through the gap, the defect's charge goes from +2 to +1, then 0. (+2/+1) lies 1.34 eV above the valence-band top and 1.60 eV below the conduction-band bottom. (+1/0) lies 2.21 eV above the valence-band top and 0.73 eV below the conduction-band bottom. No negative state was found to be stable in the gap.", "Counting from the valence-band top, the study from r²SCAN+rVV10's energies, in the same gap, has (+2/+1) at 1.22 eV; (+1/0) at 2.12 eV.", "At a charge of +2, its 12 nearest K (at first 3.38 to 3.65 Å away) move by 0.1 to 0.6 Å outwards. At a charge of +1, with one unpaired electron, its 12 nearest K (at first 3.38 to 3.65 Å away) move by up to 0.5 Å outwards. At a charge of 0, its 12 nearest K (at first 3.38 to 3.65 Å away) move by up to 0.3 Å outwards and 0.1 Å inwards.", "No run was made at a negative charge, since the search stops where PBEsol shows no level of the defect's own for more electrons, so such a state isn't ruled out.", "HSE06 often makes so wide a gap too narrow, by a few tenths of an eV or, in the widest, by over 2 eV, so levels may lie further from one edge or both than is given, and one just inside the true gap may be missed."]}, "run_times": {"this_property": ["Our DFT code, r²SCAN single point, 2 runs (9 atoms): 5 s (75 k-points) and 7 s (150 k-points) on 4 vCPUs.", "Our DFT code, r²SCAN single point with band energies, 3 runs (9 atoms): from 5 s (75 k-points, bands at 22 k-points) to 15 s (75 k-points, bands at 45 k-points) on 4 vCPUs (Intel Xeon), summing to 34 s.", "Our DFT code, HSE06 single point with band energies (9 atoms, 75 k-points, bands at 3 k-points): 51 s on 16 vCPUs (Intel Xeon).", "Our DFT code, r²SCAN DFPT Γ-point phonons, permittivity and Born charges with their ground state (9 atoms, 64 k-points, further k-points of its own for the field's response): 59 s on 4 vCPUs (Intel Xeon Platinum 8488C).", "pydefect, finite-size charge corrections, 8 runs: 2 to 3 s each on 4 vCPUs, summing to 18 s.", "Its runs, timed or not, include those on the perfect crystal, and the semilocal search for the defect's structures."]}}